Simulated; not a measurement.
{"formula": "BaBiO3", "space_group": "C2/m", "property": "surface energy and band edges", "of": {"face": "(0 0 1)", "termination": "half a plane of Bi, with O at 0.95 Å beneath it as cut"}, "method": {"name": "r²SCAN on a slab", "program": "dft"}, "notes": ["The cut leaves half of one plane on each side, and a face that ends in a whole plane can have very different values.", "The slab is bare and stoichiometric. A learned potential (PET-OMat) chose its cut and starting positions, from which r²SCAN relaxed it, with its middle held.", "The values leave out spin–orbit coupling."], "caution": "Some of these results are doubtful; see the notes after them.", "values": {"surface_energy_J_per_m2": null, "ionisation_energy_eV": null, "electron_affinity_eV": null}, "structure": {"cell": {"a": 10.641, "b": 6.15, "c": 6.207, "beta": 125.33}, "sites": [["Ba", "4i", 0.2489, 0, 0.7425], ["Bi", "2a", 0, 0, 0], ["Bi", "2d", 0, 0.5, 0.5], ["O", "4i", 0.2606, 0, 0.1886], ["O", "8j", 0.0396, 0.2577, 0.3011]], "relaxed_in": "r²SCAN", "starting_structure": "a measured one from the Crystallography Open Database", "slab": {"atoms": 80, "thickness_A": 20.3, "surface_cell": {"a": 6.15, "b": 10.65, "gamma": 90.1}}}, "ground_state": {"method": "r²SCAN", "program": "dft", "energy_above_hull_meV_per_atom": 0, "magnetic_order": "none"}, "notes_on_the_results": {"notes": ["More than 3.5 Å below the face, neighbouring atoms move 0.5 Å against each other as the slab relaxes, so it may no longer be a piece of this crystal. So its figures are unreliable, and none is given as a value.", "The cut breaks 9.2 Bi–O (2.30 Å) and 6.1 Ba–O (2.70 Å) bonds per nm², besides 12.2 Ba–O (3.38 Å) contacts, for the two new faces together.", "The remaining notes are on the crystal's structure and ground state.", "In r²SCAN, a gap as narrow as this crystal's is often half the real one, or less."], "on_the_method": {"known_error": "None applies, since it gives no value."}}, "run_times": {"this_property": ["The learned potential PET-OMat, first guess at the structure, which DFT may not use (10 atoms): 10 s on 4 vCPUs (AMD EPYC).", "The learned potential PET-OMat, screening and relaxations of candidate slabs, 3 runs (at most 128 atoms): from 87 s (1 face) to 4.3 min (12 faces) on 16 vCPUs, summing to 7.8 min.", "r²SCAN relaxation in a fixed cell, 11 runs (cell with vacuum): from 4.3 min (40 atoms, 12 k-points, 9 steps) to 53 min (80 atoms, 12 k-points, 24 steps) on 16 vCPUs, summing to 2.7 h.", "r²SCAN single point, 18 runs: from 7 s (20 atoms, 105 k-points) to 5.9 min (80 atoms, 15 k-points, cell with vacuum) on 16 vCPUs, summing to 26 min.", "r²SCAN single point (10 atoms, 220 k-points): 50 s on 4 vCPUs (Intel Xeon).", "r²SCAN single point with band energies, 4 runs (cell with vacuum): from 4.0 min (60 atoms, 20 k-points, bands at 20 k-points) to 6.5 min (80 atoms, 15 k-points, bands at 17 k-points) on 16 vCPUs, summing to 21 min.", "r²SCAN single point with band energies, 2 runs (10 atoms, bands at 1 k-point): 21 s (105 k-points) and 23 s (5×5×5 k-mesh) on 4 vCPUs (Intel Xeon).", "HSE06 single point with band energies (10 atoms, 105 k-points, bands at 7 k-points): 2.0 min on 16 vCPUs (Intel Xeon).", "HSE06 single point, 3 runs (6 k-points, cell with vacuum): from 9.0 min (40 atoms) to 2.8 h (60 atoms) on 16 vCPUs, summing to 5.4 h.", "HSE06 single point, unfinished (60 atoms, 8 k-points, cell with vacuum): 5.0 h on 16 vCPUs (Intel Xeon).", "Together these used 225 vCPU-hours.", "These runs were for 5 cuts of its faces together."]}}